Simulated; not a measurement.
{"film": "amorphous InGaZnO₄", "defect": "an oxygen vacancy", "series": "Oxygen vacancies in amorphous InGaZnO₄, from site to site", "method": "Plane-wave PAW DFT in our DFT code, at the one k-point (¼, ¼, ¼) and at the film's own fixed lattice. r²SCAN found the structures, with the middle of a smooth cutoff at 330 eV in the searches and then at 540 eV. HSE06, DD-PBE0 and HISS are single points at those structures, at 510 eV. DD-PBE0 has 1/ε∞ = 0.276 of exact exchange, by the film's calculated ε∞, and HISS is a double range-separated hybrid. An even number of electrons was relaxed without spin, and then tested for a lower magnetic state in r²SCAN, but in the hybrids only at saddles with a narrow gap. \"HSE06, relaxed\" is no single point, but has each structure converged again in HSE06. At each charge DFT relaxed starting structures about the site, and for a full shell that stayed there a learned potential proposed more. The lowest form at the site was taken, which needn't be the lowest in the cell. Where hops were searched, it then settled, step by step, into any lower minimum that it reaches with its electrons kept, either over less than 0.2 eV or, if that minimum is no hop away, by a way no higher than its lowest hop. Values are for the settled form unless they say otherwise. A vacancy lies at that O site of the perfect film which is left over when all O are matched to those by the least movement, so it can move while trapped electrons stay on some of the same metals. An ionised one often settles at another site, and its main level then includes that move. Annealing, which wasn't done, would let an ionised one find lower sites and the glass close up further about it, and so raise its levels. A formation energy has the Fermi level at the conduction edge, counts O from ½O₂ and H from ½H₂ at rest, and has Kumagai and Oba's correction for a charge's images. A level (q/q′) is the Fermi level at which those charges tie. Levels are counted from the same method's conduction edge in the perfect cell, with its atoms at rest, so a negative one is in the gap and a positive one in the band. That edge is at Γ, from a 2×2×2 mesh. Electrons that spread over more than a quarter of the atoms are the band's, and give no value. Atoms' shares and charges, lengths and harmonic wavenumbers are r²SCAN's. A free energy adds the ideal gas and three modes for each atom that comes or goes, and no other change in the film's vibrations or edges. To see whether the glass itself had relaxed, each full shell's form was undone, with any missing O put back in the best of up to 25 holes. A form one hop away wasn't, and may include such a gain. It's the end of one of the lowest few hops, and others may end lower. In, Ga and Zn count as bonded to O within 2.65, 2.35 and 2.5 Å, and to H within 2.45, 2.2 and 2.25. A bond to O is broken or made if it passes that by 0.15 Å on both sides. Coordinates are in Å from the O, the vacant site, the H or the middle of two H.", "film's_making": "The film is modelled by 8 cubic, periodic and stoichiometric cells of 168 atoms, with no surface and no hydrogen of their own. A learned potential cooled each from a melt, at 10 K/ps from 1,900 to 700 K, at no pressure. r²SCAN relaxed the cells to zero pressure, though a cube keeps a shear stress of about 1 GPa, and aged them: it put a vacancy (neutral, and +2) or a proton at each O, or a hydride beside each metal atom, relaxed, undid that and relaxed again, and kept any form that was over 0.04 eV lower with no O–O or metal–metal bond. A wider search can still find lower ones. A sputtered or ALD film isn't made so, and its structure may differ.", "known_errors": "At 34 sites r²SCAN's search was repeated with twice the effort and another seed. Of their 60 forms, 49 kept their energy within 0.05 eV. Seven came out lower, by up to 0.4 eV (about 30% of r²SCAN's gap), and four higher, by up to 0.75. Forms in five compositions were relaxed again in cells eight times as large, in r²SCAN at the lower cutoff and with no new search. Some bare vacancies then gave their electrons to the band, and fell by 0.4 to 1.5 eV (30% of r²SCAN's gap or more), so the small cell can hold forms that a film wouldn't. They were all three neutral ones whose filled level lay within 0.3 eV of the conduction edge, three of 13 from there to 0.7, and seven of nine at +1 within 0.6, but none of 13 deeper forms. With electrons kept at the defect, 39 levels moved by 0.05 eV (root mean square; 4% of that gap), and 81 formation energies by 0.06, but 20 others, in which more than five atoms move over 0.5 Å, by 0.18 (15%). At the same structures, 16 r²SCAN levels differed in VASP by 0.04 eV, and 40 formation energies by 0.07 (root mean squares; 3 and 5% of the gap). From each method's conduction edge, 29 levels lay on average 0.57 eV higher in r²SCAN than in the RPA with G₀W₀'s edge, and 0.40 higher in HSE06 (19 and 14% of G₀W₀'s gap). DD-PBE0's and HISS's differed from the RPA's by 2 and 5% of it (root mean squares), though their gaps are 17% wider. Where the ionised vacancy barely stays at its site, how far it settles depends on the search. ", "lab_check": "We found no measured thermodynamic level or formation energy of this defect in an amorphous film, so those and their trends with composition are unchecked. In crystalline ZnO, each method makes the vacancy deep, with no stable +1 charge, as is observed. Its filled level's depth there was 32% (1.0 eV) less than its absorption peak's energy in HSE06, which misses our bar of 0.8 eV, and 9 to 11% less in DD-PBE0 and HISS. With no bar set, 53 neutral vacancies' filled levels in amorphous InGaZnO₄ were compared with the mean optical depths of states in two sorts of transistor, which were put down to vacancies only by comparison with DFT. On average HSE06's were 17 and 31% too shallow, DD-PBE0's 36 and 13% too deep, and HISS's within 15%. HSE06's gap of amorphous InGaZnO₄ is 21% under measured ones, and DD-PBE0's and HISS's are 8 to 9% over.", "cell": {"atoms": "In24 Ga24 Zn24 O96", "side_Å": 12.96, "film's_density_g/cm³": 5.84}, "site": "cell 4, site 130 (Ga2Zn), an O that was chosen at random, apart from its cell's others", "that_O_in_the_perfect_film": {"its_metals_(and_how_many_O_each_has)": "Ga at 1.93 Å (4 O), Zn at 1.95 Å (5 O), Ga at 1.97 Å (5 O)", "Bader_charge_e": -1.31, "electron's_potential_energy_over_the_mean_at_O_eV": 0.62, "atoms_within_3.5_Å_xyz": "O 0.00 0.00 0.00; Ga -1.16 -1.03 -1.14; Zn 1.81 0.53 -0.50; Ga -1.32 0.34 1.42; O -2.49 -0.36 0.00; O -0.69 -2.71 -0.48; O -0.15 1.62 2.34; O 2.49 -0.08 1.47; O -1.42 2.67 -0.19; O -1.14 -0.54 -2.94; Ga 1.43 0.70 2.78; O 2.67 -1.32 -1.18; O 1.67 1.01 -2.58; O -1.69 -1.31 2.43; In 1.36 -2.99 -0.82; Zn -0.04 0.97 -3.33; Zn -1.64 -2.85 1.17"}, "cell's_gap_eV": {"r²SCAN": 1.54, "HSE06": 2.65, "DD-PBE0": 3.6, "HISS": 3.55, "HSE06, relaxed": 2.73}, "calculated_static_permittivity_in_the_correction": 13.1, "charges": [{"charge": "+2", "starting_structures": "24, of which 1 went to another place or bonding", "film's_change": {"furthest_move": "O by 0.81 Å", "move_over_0.5_Å": "1 O", "bonds_broken": "1 In–O and 1 Ga–O"}, "atoms_within_3.5_Å_xyz": "O -1.78 0.03 -0.06; Ga -1.40 -1.24 -1.33; Zn 2.25 0.50 -0.62; Ga -1.59 0.39 1.74; O 2.11 -0.21 1.27; O -0.54 -2.49 -0.32; O -0.25 1.59 2.29; Ga 1.35 0.66 2.72; O -1.40 2.82 -0.13; O 1.68 0.98 -2.51; O -1.14 -0.56 -3.01; O 2.73 -1.36 -1.26; O -1.83 -1.30 2.50; In 1.42 -3.03 -0.87; Zn -0.02 0.96 -3.33; Zn -1.61 -2.81 1.23", "formation_energy_eV": {"r²SCAN": 2.13, "HSE06": 2.28, "DD-PBE0": 3.09, "HISS": 3.11, "HSE06, relaxed": 2.33}, "of_which_the_images'_correction_in_r²SCAN_eV": 0.43}, {"charge": "+1", "starting_structures": "5, of which 5 gave electrons to the conduction band", "no_form": "r²SCAN found none here, and the hybrids weren't tried."}, {"charge": "0", "starting_structures": "30, of which 12 gave electrons to the conduction band", "trapped_electrons": {"of_the_highest_filled_level": "Ga with 3 O has 23% (and gains 0.73 e), Zn with 4 O has 19% (and gains 0.38 e)", "closest_of_those_metals": "Ga–Zn at 2.58 Å, against 3.42 in the perfect film"}, "film's_change": {"furthest_move": "Ga by 0.74 Å", "move_over_0.5_Å": "2 Ga and 1 O", "bonds_broken": "1 Ga–O"}, "atoms_within_3.5_Å_xyz": "Ga -0.57 -0.60 -1.03; Zn 1.74 0.49 -0.68; O -2.02 -0.08 0.05; O -0.46 -2.36 -0.31; Ga -1.66 0.39 1.81; O 2.31 -0.14 1.39; O -0.26 1.56 2.31; O -1.39 2.77 -0.16; Ga 1.35 0.64 2.76; O -1.15 -0.52 -2.93; O 2.77 -1.33 -1.26; Zn -1.62 -2.75 1.12; O -1.83 -1.32 2.55; In 1.45 -2.99 -0.85; O 1.74 1.04 -2.77", "trapped_electrons'_Kohn–Sham_level_eV": {"r²SCAN": -0.32, "HSE06": -0.83, "DD-PBE0": -1.65, "HISS": -1.25, "HSE06, relaxed": -0.97}, "formation_energy_eV": {"r²SCAN": 3.6, "HSE06": 3.41, "DD-PBE0": 3.46, "HISS": 3.73, "HSE06, relaxed": 3.41}}], "level_(+2/0)_from_the_conduction_edge_eV": {"r²SCAN": 0.73, "HSE06": 0.57, "DD-PBE0": 0.18, "HISS": 0.31, "HSE06, relaxed": 0.54}, "stable_charge_at_the_conduction_edge,_before_any_hop": {"r²SCAN": "+2", "HSE06": "+2", "DD-PBE0": "+2", "HISS": "+2", "HSE06, relaxed": "+2"}, "those_methods_agree_on_it": true, "notes": ["At charge 0, r²SCAN's search found a way under 0.2 eV high on which it gives electrons to the conduction band."], "note_on_the_runs": "A run of rough relaxations has up to four, with the time of all and the steps of the longest.", "run_times": ["rough r²SCAN relaxations of a search, in our DFT code, 18 runs (167 to 168 atoms): 55 to 474 s each on 4 vCPUs (AMD EPYC).", "relaxations with a learned potential, and not DFT, 2 runs (167 atoms): 5 to 6 s each on one shared H100.", "rough r²SCAN relaxations of a search, in our DFT code, 5 runs (167 to 168 atoms): 42 to 173 s each on 8 vCPUs (AMD EPYC).", "r²SCAN relaxation and single point, in our DFT code, 2 runs (167 atoms): 203 to 225 s each on 8 vCPUs (AMD EPYC).", "single points in HSE06, DD-PBE0, HISS, with the search for lower states, in our DFT code, 3 runs (167 to 168 atoms): 51 to 55 s each on one H200.", "HSE06 relaxation and single point, in our DFT code, 3 runs (167 to 168 atoms): 20 to 33 s each on one H200.", "the molecule O₂ in each method, in our DFT code (2 atoms): 231 s on 8 vCPUs (AMD EPYC).", "r²SCAN force constants by finite differences, in our DFT code (168 atoms): 215 s on 8 vCPUs (AMD EPYC).", "r²SCAN relaxation and single point, in our DFT code (168 atoms): 13 s on one H200.", "single points in r²SCAN, HSE06, DD-PBE0, HISS, with the search for lower states, in our DFT code (168 atoms): 118 s on one H200.", "single points in HSE06, with the search for lower states, in our DFT code (168 atoms): 38 s on one H200."]}